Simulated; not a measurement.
{"formula": "LaFeNiSi2", "space_group": "I-4m2", "property": "orbital make-up of the electronic states", "method": {"name": "r²SCAN, with Löwdin's projections of the states", "program": "our DFT code", "known_error": "In our tests on 61 crystals, our DFT code and VASP agreed within 0.05 eV on a centre and 1 point on a share nine times in ten, but another choice of orbitals often changes a share by 10 to 60% of itself, and typically moves a centre by 0.1 eV, or by 0.3 for an early metal's d and 0.7 for a metal's p."}, "notes": ["Our DFT code projects the states on free atoms' orbitals, made orthogonal by Löwdin's method, and our own script averages over energy, so counts and shares are approximate.", "A shell's centre is the mean energy of the middle 80% of its filled states, over all its element's atoms, and its marks are the means around their 10% and 90% points. Its count includes its share of the bonds, so a formally empty shell has one too.", "Energies are from the Fermi level, and states are counted down to −12 eV, or −17 for La 5d and Si 3p. A shell may have gaps between its marks, so its centre is a mean and needn't be a level. Weight in a distant band can pull a mark far out, and the centre too.", "Densities of states are of both spins, and are converged to about 5%, except beside narrow peaks and in dips. Those at the Fermi level are averaged over about 0.1 eV, so beside a steep edge they take in its tail.", "The rest of the states lies in shells that aren't named, such as most elements' outer s, or in no orbital, as between the atoms. Most metals' empty p shells aren't projected on, so their neighbours' counts and shares take in part of that weight.", "The d shell of La is wide enough to take in part of the neighbours' states, so its weight in the filled states and at the Fermi level can be too high.", "The f shell of La is empty in the free atom, so its count is mixed in from other states, and its weight in the filled states and at the Fermi level depends much on the projection.", "The remaining notes are on the crystal's structure and ground state.", "r²SCAN puts the magnetic metals Cr, Fe and Co too low in energy beside many of their compounds, so one that has been made can seem unstable, most of all where that element is among its competing phases.", "r²SCAN can give a metal moments that are too large, or that the real one lacks, and can choose the wrong order."], "values": {"filled_shells": {"La 5d": {"electrons_per_atom": 2.4, "centre_eV": -2.76, "lower_mark_eV": -8.0, "upper_mark_eV": -0.4}, "La 4f": {"electrons_per_atom": 0.2, "centre_eV": -2.0, "lower_mark_eV": -5.4, "upper_mark_eV": -0.3}, "Fe 3d": {"electrons_per_atom": 6.8, "centre_eV": -2.25, "lower_mark_eV": -4.0, "upper_mark_eV": -0.5}, "Ni 3d": {"electrons_per_atom": 8.9, "centre_eV": -2.13, "lower_mark_eV": -3.5, "upper_mark_eV": -0.9}, "Si 3p": {"electrons_per_atom": 3.1, "centre_eV": -3.11, "lower_mark_eV": -6.3, "upper_mark_eV": -0.9}}, "states_at_the_fermi_level_per_eV_per_atom": 0.77, "mean_states_per_eV_per_atom_in_ranges_from_the_fermi_level": {"−1.5 to 0 eV": 0.91, "−0.3 to 0 eV": 0.82, "0 to 0.3 eV": 0.59, "0 to 1.5 eV": 0.49}, "shares_at_the_fermi_level_percent": {"Fe 3d": 36, "La 5d": 19, "Si 3p": 18, "Ni 3d": 16, "La 4f": 2, "the rest": 8}, "states_at_the_fermi_level_per_eV_per_atom_of_its_element": {"La 5d": 0.75, "La 4f": 0.071, "Fe 3d": 1.4, "Ni 3d": 0.63, "Si 3p": 0.34}}, "structure": {"cell": {"a": 4.114, "c": 9.845}, "sites": [["La", "2a", 0, 0, 0], ["Fe", "2c", 0, 0.5, 0.25], ["Ni", "2d", 0, 0.5, 0.75], ["Si", "4e", 0, 0, 0.3641]], "relaxed_in": "r²SCAN", "starting_structure": "a calculated one from the Alexandria database"}, "ground_state": {"method": "r²SCAN", "program": "our DFT code", "energy_above_hull_meV_per_atom": 34, "magnetic_order": "antiferromagnetic"}, "notes_on_the_results": {"notes": ["Within 1.5 eV of the Fermi level the density of states, per eV and atom and averaged over about 0.1 eV, is highest (1.25) at −1.30 eV. Within 1.5 eV of the Fermi level it is lowest (0.36) at +0.55 eV."]}, "run_times": {"this_property": ["Our DFT code, r²SCAN single point with density of states (10 atoms, 294 k-points, 1,859-point k-mesh for the density of states, spin-polarised): 97 s on 16 vCPUs (AMD EPYC)."]}}